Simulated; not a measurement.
{"material": "amorphous Lu₀.₉Hf₀.₁O₁.₅₅ on GaN", "family": "amorphous insulators on GaN and silicon carbide", "design": {"channel": "GaN", "host": "Lu", "guest": "Hf", "share": 0.1, "nitrogen": 0}, "what": "one periodic stack of amorphous Lu₀.₉Hf₀.₁O₁.₅₅ and GaN(0001), with two interfaces", "formula": "Ga120Hf4Lu36H18N120O71", "method": "Quenched from the melt with the learned potential PET-MAD, and partly relaxed in r²SCAN with the channel's inner planes held. The barriers use this stack's line-up, HSE06 edges for the channel, and dielectric-dependent PBE0 edges for the vibrating glass. The channel is two mirrored halves, whose backs are capped with hydrogen and face each other across a gap.", "check_against_measurements": {"summary": "Barriers for holes were compared with 18 photoemission values from three groups, mostly of simple oxides on GaN. A change of insulator within one group's values was 0.63 eV off, against 1.03 eV for predicting no change, but among the metal oxides alone it was hardly better than predicting no change. Barriers for electrons failed the same check (1.6 eV off, no better than no change), and oxynitrides, the interface's own dipole and the other properties are unchecked.", "properties": {"barrier for holes": {"bar": "missed, with an error in a change of 0.63 eV, where 0.5 was allowed and predicting no change gives 1.03", "least_change_taken_as_resolved": "0.65 eV"}}, "failed": {"barrier for electrons": "an error in a change of 1.63 eV, against a bar of 0.50 and 1.60 for predicting no change"}}, "known_limit": "Against 12 measured cases on GaN and SiC, ten of this method's conduction edges were within about 0.8 eV, as often high as low. MgO's was about 3 eV too low, and that of an oxide of Al and Ti 1.5 eV too high. So a change in the barrier for electrons between insulators was no better than predicting none.", "caveats": ["By our own rule, a cell is partly crystallised if its cations' strongest Bragg peak is over half a perfect crystal's. Glassy ones have 0.15 to 0.4 of it, and some lie between.", "The hybrid's gaps of these glasses can miss those of real films by about 2 eV either way. Silica's is 9.9 eV against a measured 8.9 (Afanas'ev and Stesmans, 2000), and MgO's barriers on GaN are 2.3 eV for holes and 0.1 for electrons, against a measured 1.2 and 2.8 (Supardan and colleagues, 2019)."], "quench_ps": 13.8, "partly_crystallised": false, "strongest_bragg_peak_of_the_cations": 0.312, "barriers_ev": {"electrons": 1.989, "holes": 0.674}, "r2scan_gap_at_one_k_point_ev": 2.059, "largest_force_left_ev_angstrom": 0.567, "structure_from_learned_potential": {"lattice_angstrom": [[9.567, 5.524, 0.0], [-9.567, 5.524, 0.0], [0.0, 0.0, 45.26]], "sites_fractional": [["Ga", 0.9924, 0.4938, 0.6244], ["Ga", 0.1628, 0.8349, 0.6113], ["Ga", 0.0012, 0.0084, 0.6147], ["Ga", 0.1612, 0.3333, 0.6219], ["Ga", 0.3331, 0.667, 0.6123], ["Ga", 0.3309, 0.17, 0.6206], ["Ga", 0.503, 0.509, 0.6227], ["Ga", 0.6769, 0.8385, 0.6183], ["Ga", 0.4943, 0.9977, 0.6208], ["Ga", 0.6649, 0.3335, 0.6217], ["Ga", 0.831, 0.6624, 0.6199], ["Ga", 0.8337, 0.1685, 0.6207], ["N", 0.1628, 0.6652, 0.6074], ["N", 0.3309, 0.0018, 0.6053], ["N", 0.1719, 0.1758, 0.6042], ["N", 0.3319, 0.4996, 0.6065], ["N", 0.5018, 0.8342, 0.6061], ["N", 0.4991, 0.3383, 0.6073], ["N", 0.6679, 0.6668, 0.6051], ["N", 0.8329, 0.0066, 0.6032], ["N", 0.6607, 0.1642, 0.6067], ["N", 0.833, 0.4976, 0.6063], ["N", 0.9959, 0.8325, 0.6043], ["N", 0.9993, 0.3371, 0.606], ["Ga", 0.1638, 0.6637, 0.5613], ["Ga", 0.3355, 0.003, 0.5616], ["Ga", 0.1686, 0.1692, 0.5619], ["Ga", 0.3333, 0.4967, 0.5624], ["Ga", 0.5025, 0.8356, 0.5618], ["Ga", 0.5008, 0.3347, 0.5637], ["Ga", 0.6664, 0.6657, 0.5625], ["Ga", 0.8327, 0.0017, 0.5612], ["Ga", 0.667, 0.1674, 0.5633], ["Ga", 0.8331, 0.4988, 0.5632], ["Ga", 0.9968, 0.8325, 0.5609], ["Ga", 0.9998, 0.3335, 0.5633], ["N", 0.0, 0.5, 0.5484], ["N", 0.1667, 0.8333, 0.5484], ["N", 0.0, 0.0, 0.5484], ["N", 0.1667, 0.3333, 0.5484], ["N", 0.3333, 0.6667, 0.5484], ["N", 0.3333, 0.1667, 0.5484], ["N", 0.5, 0.5, 0.5484], ["N", 0.6667, 0.8333, 0.5484], ["N", 0.5, 0.0, 0.5484], ["N", 0.6667, 0.3333, 0.5484], ["N", 0.8333, 0.6667, 0.5484], ["N", 0.8333, 0.1667, 0.5484], ["Ga", 0.0, 0.5, 0.5052], ["Ga", 0.1667, 0.8333, 0.5052], ["Ga", 0.0, 0.0, 0.5052], ["Ga", 0.1667, 0.3333, 0.5052], ["Ga", 0.3333, 0.6667, 0.5052], ["Ga", 0.3333, 0.1667, 0.5052], ["Ga", 0.5, 0.5, 0.5052], ["Ga", 0.6667, 0.8333, 0.5052], ["Ga", 0.5, 0.0, 0.5052], ["Ga", 0.6667, 0.3333, 0.5052], ["Ga", 0.8333, 0.6667, 0.5052], ["Ga", 0.8333, 0.1667, 0.5052], ["N", 0.1667, 0.6667, 0.491], ["N", 0.3333, 1.0, 0.491], ["N", 0.1667, 0.1667, 0.491], ["N", 0.3333, 0.5, 0.491], ["N", 0.5, 0.8333, 0.491], ["N", 0.5, 0.3333, 0.491], ["N", 0.6667, 0.6667, 0.491], ["N", 0.8333, 1.0, 0.491], ["N", 0.6667, 0.1667, 0.491], ["N", 0.8333, 0.5, 0.491], ["N", 0.0, 0.8333, 0.491], ["N", 1.0, 0.3333, 0.491], ["Ga", 0.1667, 0.6667, 0.4478], ["Ga", 0.3333, 1.0, 0.4478], ["Ga", 0.1667, 0.1667, 0.4478], ["Ga", 0.3333, 0.5, 0.4478], ["Ga", 0.5, 0.8333, 0.4478], ["Ga", 0.5, 0.3333, 0.4478], ["Ga", 0.6667, 0.6667, 0.4478], ["Ga", 0.8333, 1.0, 0.4478], ["Ga", 0.6667, 0.1667, 0.4478], ["Ga", 0.8333, 0.5, 0.4478], ["Ga", 0.0, 0.8333, 0.4478], ["Ga", 1.0, 0.3333, 0.4478], ["N", 0.0, 0.5, 0.4336], ["N", 0.1667, 0.8333, 0.4336], ["N", 0.0, 0.0, 0.4336], ["N", 0.1667, 0.3333, 0.4336], ["N", 0.3333, 0.6667, 0.4336], ["N", 0.3333, 0.1667, 0.4336], ["N", 0.5, 0.5, 0.4336], ["N", 0.6667, 0.8333, 0.4336], ["N", 0.5, 0.0, 0.4336], ["N", 0.6667, 0.3333, 0.4336], ["N", 0.8333, 0.6667, 0.4336], ["N", 0.8333, 0.1667, 0.4336], ["Ga", 0.0, 0.5, 0.3904], ["Ga", 0.1667, 0.8333, 0.3904], ["Ga", 0.0, 0.0, 0.3904], ["Ga", 0.1667, 0.3333, 0.3904], ["Ga", 0.3333, 0.6667, 0.3904], ["Ga", 0.3333, 0.1667, 0.3904], ["Ga", 0.5, 0.5, 0.3904], ["Ga", 0.6667, 0.8333, 0.3904], ["Ga", 0.5, 0.0, 0.3904], ["Ga", 0.6667, 0.3333, 0.3904], ["Ga", 0.8333, 0.6667, 0.3904], ["Ga", 0.8333, 0.1667, 0.3904], ["N", 0.1667, 0.6667, 0.3762], ["N", 0.3333, 1.0, 0.3762], ["N", 0.1667, 0.1667, 0.3762], ["N", 0.3333, 0.5, 0.3762], ["N", 0.5, 0.8333, 0.3762], ["N", 0.5, 0.3333, 0.3762], ["N", 0.6667, 0.6667, 0.3762], ["N", 0.8333, 1.0, 0.3762], ["N", 0.6667, 0.1667, 0.3762], ["N", 0.8333, 0.5, 0.3762], ["N", 0.0, 0.8333, 0.3762], ["N", 1.0, 0.3333, 0.3762], ["H", 0.3333, 1.0, 0.3537], ["H", 0.1667, 0.1667, 0.3537], ["H", 0.3333, 0.5, 0.3537], ["H", 0.5, 0.8333, 0.3537], ["H", 0.6667, 0.6667, 0.3537], ["H", 0.6667, 0.1667, 0.3537], ["H", 0.8333, 0.5, 0.3537], ["H", 0.0, 0.8333, 0.3537], ["H", 1.0, 0.3333, 0.3537], ["Ga", 0.0057, 0.5023, 0.0104], ["Ga", 0.1644, 0.8373, 0.9976], ["Ga", 0.0001, 0.9998, 0.9985], ["Ga", 0.1705, 0.3258, 0.0017], ["Ga", 0.3375, 0.6683, 0.9994], ["Ga", 0.3349, 0.1663, 0.9987], ["Ga", 0.5016, 0.5029, 0.9983], ["Ga", 0.6719, 0.837, 0.9987], ["Ga", 0.505, 0.0029, 0.9997], ["Ga", 0.6592, 0.3267, 0.0048], ["Ga", 0.8356, 0.6586, 0.9998], ["Ga", 0.8357, 0.1758, 0.9996], ["N", 0.1715, 0.6727, 0.0137], ["N", 0.3347, 0.9991, 0.0131], ["N", 0.167, 0.1593, 0.0151], ["N", 0.3345, 0.5009, 0.0136], ["N", 0.5029, 0.833, 0.0137], ["N", 0.4955, 0.3358, 0.015], ["N", 0.6711, 0.6676, 0.0126], ["N", 0.8365, 0.0065, 0.0129], ["N", 0.6672, 0.1642, 0.0161], ["N", 0.8337, 0.4942, 0.0164], ["N", 0.9977, 0.8308, 0.0136], ["N", 0.0061, 0.3343, 0.0152], ["Ga", 0.1707, 0.6711, 0.0582], ["Ga", 0.3339, 0.0005, 0.0565], ["Ga", 0.1668, 0.1645, 0.0575], ["Ga", 0.3342, 0.5004, 0.057], ["Ga", 0.5012, 0.8339, 0.0569], ["Ga", 0.4976, 0.3335, 0.0577], ["Ga", 0.6669, 0.6668, 0.0565], ["Ga", 0.834, 0.0005, 0.0566], ["Ga", 0.6665, 0.1651, 0.0583], ["Ga", 0.8315, 0.4999, 0.0594], ["Ga", 0.0001, 0.8336, 0.0567], ["Ga", 0.0003, 0.3304, 0.0588], ["N", 0.0, 0.5, 0.0715], ["N", 0.1667, 0.8333, 0.0715], ["N", 0.0, 0.0, 0.0715], ["N", 0.1667, 0.3333, 0.0715], ["N", 0.3333, 0.6667, 0.0715], ["N", 0.3333, 0.1667, 0.0715], ["N", 0.5, 0.5, 0.0715], ["N", 0.6667, 0.8333, 0.0715], ["N", 0.5, 0.0, 0.0715], ["N", 0.6667, 0.3333, 0.0715], ["N", 0.8333, 0.6667, 0.0715], ["N", 0.8333, 0.1667, 0.0715], ["Ga", 0.0, 0.5, 0.1148], ["Ga", 0.1667, 0.8333, 0.1148], ["Ga", 0.0, 0.0, 0.1148], ["Ga", 0.1667, 0.3333, 0.1148], ["Ga", 0.3333, 0.6667, 0.1148], ["Ga", 0.3333, 0.1667, 0.1148], ["Ga", 0.5, 0.5, 0.1148], ["Ga", 0.6667, 0.8333, 0.1148], ["Ga", 0.5, 0.0, 0.1148], ["Ga", 0.6667, 0.3333, 0.1148], ["Ga", 0.8333, 0.6667, 0.1148], ["Ga", 0.8333, 0.1667, 0.1148], ["N", 0.1667, 0.6667, 0.1289], ["N", 0.3333, 1.0, 0.1289], ["N", 0.1667, 0.1667, 0.1289], ["N", 0.3333, 0.5, 0.1289], ["N", 0.5, 0.8333, 0.1289], ["N", 0.5, 0.3333, 0.1289], ["N", 0.6667, 0.6667, 0.1289], ["N", 0.8333, 1.0, 0.1289], ["N", 0.6667, 0.1667, 0.1289], ["N", 0.8333, 0.5, 0.1289], ["N", 0.0, 0.8333, 0.1289], ["N", 1.0, 0.3333, 0.1289], ["Ga", 0.1667, 0.6667, 0.1722], ["Ga", 0.3333, 1.0, 0.1722], ["Ga", 0.1667, 0.1667, 0.1722], ["Ga", 0.3333, 0.5, 0.1722], ["Ga", 0.5, 0.8333, 0.1722], ["Ga", 0.5, 0.3333, 0.1722], ["Ga", 0.6667, 0.6667, 0.1722], ["Ga", 0.8333, 1.0, 0.1722], ["Ga", 0.6667, 0.1667, 0.1722], ["Ga", 0.8333, 0.5, 0.1722], ["Ga", 0.0, 0.8333, 0.1722], ["Ga", 1.0, 0.3333, 0.1722], ["N", 0.0, 0.5, 0.1863], ["N", 0.1667, 0.8333, 0.1863], ["N", 0.0, 0.0, 0.1863], ["N", 0.1667, 0.3333, 0.1863], ["N", 0.3333, 0.6667, 0.1863], ["N", 0.3333, 0.1667, 0.1863], ["N", 0.5, 0.5, 0.1863], ["N", 0.6667, 0.8333, 0.1863], ["N", 0.5, 0.0, 0.1863], ["N", 0.6667, 0.3333, 0.1863], ["N", 0.8333, 0.6667, 0.1863], ["N", 0.8333, 0.1667, 0.1863], ["Ga", 0.0, 0.5, 0.2295], ["Ga", 0.1667, 0.8333, 0.2295], ["Ga", 0.0, 0.0, 0.2295], ["Ga", 0.1667, 0.3333, 0.2295], ["Ga", 0.3333, 0.6667, 0.2295], ["Ga", 0.3333, 0.1667, 0.2295], ["Ga", 0.5, 0.5, 0.2295], ["Ga", 0.6667, 0.8333, 0.2295], ["Ga", 0.5, 0.0, 0.2295], ["Ga", 0.6667, 0.3333, 0.2295], ["Ga", 0.8333, 0.6667, 0.2295], ["Ga", 0.8333, 0.1667, 0.2295], ["N", 0.1667, 0.6667, 0.2437], ["N", 0.3333, 1.0, 0.2437], ["N", 0.1667, 0.1667, 0.2437], ["N", 0.3333, 0.5, 0.2437], ["N", 0.5, 0.8333, 0.2437], ["N", 0.5, 0.3333, 0.2437], ["N", 0.6667, 0.6667, 0.2437], ["N", 0.8333, 1.0, 0.2437], ["N", 0.6667, 0.1667, 0.2437], ["N", 0.8333, 0.5, 0.2437], ["N", 0.0, 0.8333, 0.2437], ["N", 1.0, 0.3333, 0.2437], ["H", 0.3333, 1.0, 0.2662], ["H", 0.1667, 0.1667, 0.2662], ["H", 0.3333, 0.5, 0.2662], ["H", 0.5, 0.8333, 0.2662], ["H", 0.6667, 0.6667, 0.2662], ["H", 0.6667, 0.1667, 0.2662], ["H", 0.8333, 0.5, 0.2662], ["H", 0.0, 0.8333, 0.2662], ["H", 1.0, 0.3333, 0.2662], ["Lu", 0.993, 0.2731, 0.8008], ["O", 0.3074, 0.7335, 0.7791], ["O", 0.4545, 0.6353, 0.7291], ["O", 0.7476, 0.7873, 0.7153], ["O", 0.5357, 0.881, 0.9052], ["Lu", 0.6526, 0.1321, 0.6852], ["Lu", 0.1354, 0.8722, 0.8678], ["O", 0.0453, 0.4754, 0.923], ["O", 0.384, 0.2881, 0.8982], ["O", 0.6962, 0.3556, 0.7896], ["O", 0.3768, 0.548, 0.9022], ["O", 0.6521, 0.327, 0.9652], ["Lu", 0.8475, 0.4235, 0.9457], ["O", 0.1175, 0.9794, 0.829], ["O", 0.1103, 0.9555, 0.7003], ["Lu", 0.3411, 0.8485, 0.9372], ["Lu", 0.2731, 0.6279, 0.8193], ["O", 0.8069, 0.1299, 0.7789], ["O", 0.8235, 0.1087, 0.8944], ["O", 0.5088, 0.045, 0.7691], ["O", 0.4602, 0.608, 0.8258], ["O", 0.2604, 0.8001, 0.8392], ["Lu", 0.2792, 0.3871, 0.8697], ["Lu", 0.2934, 0.422, 0.7443], ["O", 0.8376, 0.9094, 0.8352], ["Lu", 0.3179, 0.9846, 0.6925], ["O", 0.9263, 0.9148, 0.7681], ["O", 0.4103, 0.1189, 0.8192], ["O", 0.0613, 0.7634, 0.7851], ["O", 0.5338, 0.9151, 0.8281], ["O", 0.3149, 0.3027, 0.7129], ["Lu", 0.5179, 0.347, 0.936], ["Lu", 0.6361, 0.1368, 0.8083], ["Lu", 0.994, 0.332, 0.6932], ["O", 0.1248, 0.2673, 0.9008], ["Lu", 0.7073, 0.0331, 0.9355], ["O", 0.8368, 0.2728, 0.8302], ["Lu", 0.2242, 0.4629, 0.9351], ["O", 0.6553, 0.4265, 0.8475], ["O", 0.4752, 0.4447, 0.7694], ["Hf", 0.1007, 0.5815, 0.886], ["O", 0.3265, 0.1615, 0.6613], ["Hf", 0.2273, 0.1681, 0.8066], ["O", 0.3472, 0.1786, 0.958], ["O", 0.2655, 0.841, 0.7295], ["Hf", 0.9329, 0.8259, 0.8082], ["O", 0.0538, 0.974, 0.8969], ["O", 0.6154, 0.9482, 0.7117], ["Lu", 0.0747, 0.8804, 0.7443], ["Hf", 0.4467, 0.9176, 0.8684], ["Lu", 0.4656, 0.2238, 0.862], ["O", 0.6598, 0.3357, 0.6623], ["Lu", 0.8117, 0.0006, 0.7442], ["O", 0.4895, 0.1606, 0.7096], ["Lu", 0.5491, 0.4734, 0.8124], ["O", 0.6823, 0.8526, 0.9578], ["O", 0.0554, 0.4949, 0.7961], ["O", 0.0028, 0.9895, 0.9579], ["O", 0.1739, 0.4994, 0.8565], ["Lu", 0.9515, 0.8017, 0.9334], ["O", 0.9892, 0.4936, 0.6647], ["Lu", 0.6407, 0.6369, 0.7505], ["Lu", 0.1722, 0.1448, 0.9303], ["Lu", 0.8394, 0.5164, 0.6931], ["O", 0.1694, 0.2968, 0.9622], ["Lu", 0.4664, 0.8523, 0.7474], ["O", 0.8379, 0.2228, 0.9602], ["Lu", 0.111, 0.6223, 0.7525], ["O", 0.0045, 0.6991, 0.8989], ["O", 0.7136, 0.847, 0.6572], ["O", 0.1477, 0.3317, 0.6619], ["Lu", 0.8726, 0.4858, 0.8178], ["O", 0.0881, 0.208, 0.8354], ["O", 0.5, 0.5122, 0.9568], ["O", 0.8552, 0.6685, 0.6601], ["O", 0.594, 0.1272, 0.8621], ["O", 0.6481, 0.4655, 0.7207], ["O", 0.162, 0.8375, 0.9568], ["O", 0.8646, 0.6204, 0.9613], ["Lu", 0.1458, 0.1626, 0.6863], ["O", 0.9203, 0.4815, 0.8645], ["Lu", 0.3005, 0.9272, 0.7951], ["O", 0.5211, 0.0046, 0.959], ["Lu", 0.963, 0.0678, 0.8693], ["O", 0.9634, 0.6573, 0.7275], ["O", 0.6287, 0.8259, 0.769], ["Lu", 0.5615, 0.691, 0.9254], ["O", 0.1262, 0.4627, 0.7297], ["O", 0.7411, 0.6955, 0.9085], ["O", 0.1729, 0.2798, 0.78], ["O", 0.7188, 0.3804, 0.9079], ["O", 0.4604, 0.9724, 0.6608], ["Lu", 0.8934, 0.8538, 0.6802], ["Lu", 0.6238, 0.2817, 0.7457], ["O", 0.7288, 0.667, 0.7973], ["Lu", 0.7934, 0.266, 0.8759], ["O", 0.3436, 0.0159, 0.8829], ["Lu", 0.6365, 0.808, 0.8146], ["O", 0.8304, 0.1827, 0.6604], ["O", 0.791, 0.3066, 0.7155], ["O", 0.3656, 0.3164, 0.8349], ["O", 0.5061, 0.5363, 0.663], ["O", 0.3331, 0.6683, 0.9579], ["O", 0.0117, 0.0222, 0.6536], ["Lu", 0.7943, 0.5781, 0.8788], ["O", 0.9695, 0.1331, 0.7125], ["Lu", 0.5663, 0.7392, 0.6899], ["Lu", 0.4904, 0.3523, 0.6863], ["O", 0.9273, 0.6958, 0.8408], ["O", 0.2295, 0.0508, 0.7721], ["O", 0.2707, 0.763, 0.8943]]}, "structure_after_r2scan": {"lattice_angstrom": [[9.567, 5.524, 0.0], [-9.567, 5.524, 0.0], [0.0, 0.0, 45.26]], "sites_fractional": [["Ga", 0.9927, 0.4933, 0.6245], ["Ga", 0.1634, 0.8344, 0.612], ["Ga", 0.0004, 0.0067, 0.6156], ["Ga", 0.1615, 0.3321, 0.6218], ["Ga", 0.3335, 0.6664, 0.6129], ["Ga", 0.331, 0.1687, 0.6205], ["Ga", 0.5024, 0.509, 0.6225], ["Ga", 0.6776, 0.8369, 0.6189], ["Ga", 0.4967, 0.9972, 0.6215], ["Ga", 0.6652, 0.3324, 0.622], ["Ga", 0.8305, 0.6601, 0.6201], ["Ga", 0.8331, 0.1673, 0.6212], ["N", 0.1633, 0.6647, 0.607], ["N", 0.3324, 0.0008, 0.6055], ["N", 0.1709, 0.1733, 0.6044], ["N", 0.3314, 0.499, 0.6062], ["N", 0.5028, 0.8333, 0.6063], ["N", 0.4994, 0.3378, 0.6073], ["N", 0.6684, 0.666, 0.6051], ["N", 0.8329, 0.0054, 0.6036], ["N", 0.6612, 0.1638, 0.6066], ["N", 0.8329, 0.4961, 0.6062], ["N", 0.9959, 0.8313, 0.6046], ["N", 0.999, 0.3357, 0.6061], ["Ga", 0.1639, 0.6637, 0.5617], ["Ga", 0.3357, 0.0029, 0.562], ["Ga", 0.1684, 0.1689, 0.5623], ["Ga", 0.3332, 0.4968, 0.5626], ["Ga", 0.5027, 0.8356, 0.5623], ["Ga", 0.501, 0.3347, 0.564], ["Ga", 0.6665, 0.6658, 0.5627], ["Ga", 0.8328, 0.0017, 0.5618], ["Ga", 0.6669, 0.1673, 0.5637], ["Ga", 0.833, 0.4986, 0.5635], ["Ga", 0.9969, 0.8325, 0.5614], ["Ga", 0.9996, 0.3332, 0.5636], ["N", 0.0, 0.5, 0.5484], ["N", 0.1667, 0.8333, 0.5484], ["N", 0.0, 0.0, 0.5484], ["N", 0.1667, 0.3333, 0.5484], ["N", 0.3333, 0.6667, 0.5484], ["N", 0.3333, 0.1667, 0.5484], ["N", 0.5, 0.5, 0.5484], ["N", 0.6667, 0.8333, 0.5484], ["N", 0.5, 0.0, 0.5484], ["N", 0.6667, 0.3333, 0.5484], ["N", 0.8333, 0.6667, 0.5484], ["N", 0.8333, 0.1667, 0.5484], ["Ga", 0.0, 0.5, 0.5052], ["Ga", 0.1667, 0.8333, 0.5052], ["Ga", 0.0, 0.0, 0.5052], ["Ga", 0.1667, 0.3333, 0.5052], ["Ga", 0.3333, 0.6667, 0.5052], ["Ga", 0.3333, 0.1667, 0.5052], ["Ga", 0.5, 0.5, 0.5052], ["Ga", 0.6667, 0.8333, 0.5052], ["Ga", 0.5, 0.0, 0.5052], ["Ga", 0.6667, 0.3333, 0.5052], ["Ga", 0.8333, 0.6667, 0.5052], ["Ga", 0.8333, 0.1667, 0.5052], ["N", 0.1667, 0.6667, 0.491], ["N", 0.3333, 1.0, 0.491], ["N", 0.1667, 0.1667, 0.491], ["N", 0.3333, 0.5, 0.491], ["N", 0.5, 0.8333, 0.491], ["N", 0.5, 0.3333, 0.491], ["N", 0.6667, 0.6667, 0.491], ["N", 0.8333, 1.0, 0.491], ["N", 0.6667, 0.1667, 0.491], ["N", 0.8333, 0.5, 0.491], ["N", 0.0, 0.8333, 0.491], ["N", 1.0, 0.3333, 0.491], ["Ga", 0.1667, 0.6667, 0.4478], ["Ga", 0.3333, 1.0, 0.4478], ["Ga", 0.1667, 0.1667, 0.4478], ["Ga", 0.3333, 0.5, 0.4478], ["Ga", 0.5, 0.8333, 0.4478], ["Ga", 0.5, 0.3333, 0.4478], ["Ga", 0.6667, 0.6667, 0.4478], ["Ga", 0.8333, 1.0, 0.4478], ["Ga", 0.6667, 0.1667, 0.4478], ["Ga", 0.8333, 0.5, 0.4478], ["Ga", 0.0, 0.8333, 0.4478], ["Ga", 1.0, 0.3333, 0.4478], ["N", 0.0, 0.5, 0.4336], ["N", 0.1667, 0.8333, 0.4336], ["N", 0.0, 0.0, 0.4336], ["N", 0.1667, 0.3333, 0.4336], ["N", 0.3333, 0.6667, 0.4336], ["N", 0.3333, 0.1667, 0.4336], ["N", 0.5, 0.5, 0.4336], ["N", 0.6667, 0.8333, 0.4336], ["N", 0.5, 0.0, 0.4336], ["N", 0.6667, 0.3333, 0.4336], ["N", 0.8333, 0.6667, 0.4336], ["N", 0.8333, 0.1667, 0.4336], ["Ga", 0.0, 0.5, 0.3904], ["Ga", 0.1667, 0.8333, 0.3904], ["Ga", 0.0, 0.0, 0.3904], ["Ga", 0.1667, 0.3333, 0.3904], ["Ga", 0.3333, 0.6667, 0.3904], ["Ga", 0.3333, 0.1667, 0.3904], ["Ga", 0.5, 0.5, 0.3904], ["Ga", 0.6667, 0.8333, 0.3904], ["Ga", 0.5, 0.0, 0.3904], ["Ga", 0.6667, 0.3333, 0.3904], ["Ga", 0.8333, 0.6667, 0.3904], ["Ga", 0.8333, 0.1667, 0.3904], ["N", 0.1667, 0.6667, 0.3762], ["N", 0.3333, 1.0, 0.3762], ["N", 0.1667, 0.1667, 0.3762], ["N", 0.3333, 0.5, 0.3762], ["N", 0.5, 0.8333, 0.3762], ["N", 0.5, 0.3333, 0.3762], ["N", 0.6667, 0.6667, 0.3762], ["N", 0.8333, 1.0, 0.3762], ["N", 0.6667, 0.1667, 0.3762], ["N", 0.8333, 0.5, 0.3762], ["N", 0.0, 0.8333, 0.3762], ["N", 1.0, 0.3333, 0.3762], ["H", 0.3333, 1.0, 0.3537], ["H", 0.1667, 0.1667, 0.3537], ["H", 0.3333, 0.5, 0.3537], ["H", 0.5, 0.8333, 0.3537], ["H", 0.6667, 0.6667, 0.3537], ["H", 0.6667, 0.1667, 0.3537], ["H", 0.8333, 0.5, 0.3537], ["H", 0.0, 0.8333, 0.3537], ["H", 1.0, 0.3333, 0.3537], ["Ga", 0.0054, 0.5039, 0.0098], ["Ga", 0.166, 0.8384, 0.998], ["Ga", 0.0008, 0.0013, 0.9982], ["Ga", 0.1729, 0.3318, 0.9994], ["Ga", 0.3383, 0.6682, 0.9992], ["Ga", 0.3361, 0.1696, 0.9987], ["Ga", 0.5049, 0.5052, 0.9988], ["Ga", 0.6728, 0.8374, 0.999], ["Ga", 0.5046, 0.0021, 0.9992], ["Ga", 0.6591, 0.3275, 0.0035], ["Ga", 0.8376, 0.6596, 0.9994], ["Ga", 0.8361, 0.1771, 0.9996], ["N", 0.172, 0.6735, 0.014], ["N", 0.336, 0.0017, 0.013], ["N", 0.1675, 0.1645, 0.014], ["N", 0.3365, 0.5018, 0.0137], ["N", 0.5036, 0.8337, 0.0138], ["N", 0.4972, 0.337, 0.0152], ["N", 0.6746, 0.67, 0.0131], ["N", 0.8375, 0.0082, 0.0131], ["N", 0.6667, 0.165, 0.0156], ["N", 0.8329, 0.4944, 0.0163], ["N", 0.9991, 0.8328, 0.0136], ["N", 0.0075, 0.3364, 0.0147], ["Ga", 0.1706, 0.671, 0.0579], ["Ga", 0.3342, 0.001, 0.0563], ["Ga", 0.1668, 0.1656, 0.0568], ["Ga", 0.334, 0.5002, 0.0567], ["Ga", 0.5011, 0.8339, 0.0567], ["Ga", 0.498, 0.3337, 0.0576], ["Ga", 0.6675, 0.6671, 0.0565], ["Ga", 0.8342, 0.0008, 0.0564], ["Ga", 0.6662, 0.1654, 0.0578], ["Ga", 0.8312, 0.4997, 0.059], ["Ga", 0.0, 0.8338, 0.0566], ["Ga", 0.0009, 0.3309, 0.0582], ["N", 0.0, 0.5, 0.0715], ["N", 0.1667, 0.8333, 0.0715], ["N", 0.0, 0.0, 0.0715], ["N", 0.1667, 0.3333, 0.0715], ["N", 0.3333, 0.6667, 0.0715], ["N", 0.3333, 0.1667, 0.0715], ["N", 0.5, 0.5, 0.0715], ["N", 0.6667, 0.8333, 0.0715], ["N", 0.5, 0.0, 0.0715], ["N", 0.6667, 0.3333, 0.0715], ["N", 0.8333, 0.6667, 0.0715], ["N", 0.8333, 0.1667, 0.0715], ["Ga", 0.0, 0.5, 0.1148], ["Ga", 0.1667, 0.8333, 0.1148], ["Ga", 0.0, 0.0, 0.1148], ["Ga", 0.1667, 0.3333, 0.1148], ["Ga", 0.3333, 0.6667, 0.1148], ["Ga", 0.3333, 0.1667, 0.1148], ["Ga", 0.5, 0.5, 0.1148], ["Ga", 0.6667, 0.8333, 0.1148], ["Ga", 0.5, 0.0, 0.1148], ["Ga", 0.6667, 0.3333, 0.1148], ["Ga", 0.8333, 0.6667, 0.1148], ["Ga", 0.8333, 0.1667, 0.1148], ["N", 0.1667, 0.6667, 0.1289], ["N", 0.3333, 1.0, 0.1289], ["N", 0.1667, 0.1667, 0.1289], ["N", 0.3333, 0.5, 0.1289], ["N", 0.5, 0.8333, 0.1289], ["N", 0.5, 0.3333, 0.1289], ["N", 0.6667, 0.6667, 0.1289], ["N", 0.8333, 1.0, 0.1289], ["N", 0.6667, 0.1667, 0.1289], ["N", 0.8333, 0.5, 0.1289], ["N", 0.0, 0.8333, 0.1289], ["N", 1.0, 0.3333, 0.1289], ["Ga", 0.1667, 0.6667, 0.1722], ["Ga", 0.3333, 1.0, 0.1722], ["Ga", 0.1667, 0.1667, 0.1722], ["Ga", 0.3333, 0.5, 0.1722], ["Ga", 0.5, 0.8333, 0.1722], ["Ga", 0.5, 0.3333, 0.1722], ["Ga", 0.6667, 0.6667, 0.1722], ["Ga", 0.8333, 1.0, 0.1722], ["Ga", 0.6667, 0.1667, 0.1722], ["Ga", 0.8333, 0.5, 0.1722], ["Ga", 0.0, 0.8333, 0.1722], ["Ga", 1.0, 0.3333, 0.1722], ["N", 0.0, 0.5, 0.1863], ["N", 0.1667, 0.8333, 0.1863], ["N", 0.0, 0.0, 0.1863], ["N", 0.1667, 0.3333, 0.1863], ["N", 0.3333, 0.6667, 0.1863], ["N", 0.3333, 0.1667, 0.1863], ["N", 0.5, 0.5, 0.1863], ["N", 0.6667, 0.8333, 0.1863], ["N", 0.5, 0.0, 0.1863], ["N", 0.6667, 0.3333, 0.1863], ["N", 0.8333, 0.6667, 0.1863], ["N", 0.8333, 0.1667, 0.1863], ["Ga", 0.0, 0.5, 0.2295], ["Ga", 0.1667, 0.8333, 0.2295], ["Ga", 0.0, 0.0, 0.2295], ["Ga", 0.1667, 0.3333, 0.2295], ["Ga", 0.3333, 0.6667, 0.2295], ["Ga", 0.3333, 0.1667, 0.2295], ["Ga", 0.5, 0.5, 0.2295], ["Ga", 0.6667, 0.8333, 0.2295], ["Ga", 0.5, 0.0, 0.2295], ["Ga", 0.6667, 0.3333, 0.2295], ["Ga", 0.8333, 0.6667, 0.2295], ["Ga", 0.8333, 0.1667, 0.2295], ["N", 0.1667, 0.6667, 0.2437], ["N", 0.3333, 1.0, 0.2437], ["N", 0.1667, 0.1667, 0.2437], ["N", 0.3333, 0.5, 0.2437], ["N", 0.5, 0.8333, 0.2437], ["N", 0.5, 0.3333, 0.2437], ["N", 0.6667, 0.6667, 0.2437], ["N", 0.8333, 1.0, 0.2437], ["N", 0.6667, 0.1667, 0.2437], ["N", 0.8333, 0.5, 0.2437], ["N", 0.0, 0.8333, 0.2437], ["N", 1.0, 0.3333, 0.2437], ["H", 0.3333, 1.0, 0.2662], ["H", 0.1667, 0.1667, 0.2662], ["H", 0.3333, 0.5, 0.2662], ["H", 0.5, 0.8333, 0.2662], ["H", 0.6667, 0.6667, 0.2662], ["H", 0.6667, 0.1667, 0.2662], ["H", 0.8333, 0.5, 0.2662], ["H", 0.0, 0.8333, 0.2662], ["H", 1.0, 0.3333, 0.2662], ["Lu", 0.9795, 0.2701, 0.8002], ["O", 0.3024, 0.7335, 0.7804], ["O", 0.459, 0.6278, 0.7293], ["O", 0.7487, 0.7895, 0.716], ["O", 0.5517, 0.8727, 0.9048], ["Lu", 0.6592, 0.1416, 0.6883], ["Lu", 0.1405, 0.8831, 0.867], ["O", 0.0259, 0.4597, 0.9156], ["O", 0.3718, 0.2556, 0.8978], ["O", 0.6627, 0.3353, 0.7922], ["O", 0.4029, 0.5204, 0.9032], ["O", 0.6501, 0.3318, 0.964], ["Lu", 0.8479, 0.4226, 0.9443], ["O", 0.1214, 0.9746, 0.8264], ["O", 0.1129, 0.9522, 0.7], ["Lu", 0.3355, 0.8521, 0.9351], ["Lu", 0.2649, 0.6093, 0.8181], ["O", 0.797, 0.1186, 0.7795], ["O", 0.8309, 0.1087, 0.8961], ["O", 0.4921, 0.0377, 0.7714], ["O", 0.4515, 0.5881, 0.8238], ["O", 0.2407, 0.7621, 0.8464], ["Lu", 0.29, 0.3781, 0.8688], ["Lu", 0.292, 0.4218, 0.7426], ["O", 0.8324, 0.8967, 0.8357], ["Lu", 0.3203, 0.9806, 0.6918], ["O", 0.9391, 0.9302, 0.7694], ["O", 0.4124, 0.0693, 0.8292], ["O", 0.0642, 0.769, 0.7842], ["O", 0.5324, 0.8986, 0.83], ["O", 0.3186, 0.2942, 0.7139], ["Lu", 0.5156, 0.3542, 0.9348], ["Lu", 0.6298, 0.1191, 0.809], ["Lu", 0.9979, 0.3344, 0.693], ["O", 0.1249, 0.2621, 0.8969], ["Lu", 0.7072, 0.0305, 0.9358], ["O", 0.8258, 0.2663, 0.8305], ["Lu", 0.2262, 0.4849, 0.9296], ["O", 0.6457, 0.4246, 0.8491], ["O", 0.4728, 0.4165, 0.7677], ["Hf", 0.1075, 0.5881, 0.8801], ["O", 0.3277, 0.1591, 0.661], ["Hf", 0.2064, 0.1687, 0.8049], ["O", 0.3464, 0.191, 0.9585], ["O", 0.2669, 0.8373, 0.729], ["Hf", 0.9296, 0.8215, 0.808], ["O", 0.0565, 0.9764, 0.8968], ["O", 0.6167, 0.9496, 0.7133], ["Lu", 0.0816, 0.8892, 0.7446], ["Hf", 0.4522, 0.903, 0.8704], ["Lu", 0.4778, 0.2157, 0.864], ["O", 0.658, 0.3324, 0.6625], ["Lu", 0.8117, 0.9986, 0.744], ["O", 0.4857, 0.157, 0.7102], ["Lu", 0.5456, 0.4588, 0.8117], ["O", 0.6868, 0.8538, 0.9586], ["O", 0.0436, 0.4923, 0.7954], ["O", 0.0066, 0.9933, 0.9578], ["O", 0.1744, 0.4807, 0.8557], ["Lu", 0.9628, 0.806, 0.9331], ["O", 0.9935, 0.4965, 0.6644], ["Lu", 0.6421, 0.6303, 0.7491], ["Lu", 0.1721, 0.1546, 0.93], ["Lu", 0.8367, 0.5088, 0.6949], ["O", 0.1731, 0.3208, 0.9592], ["Lu", 0.4648, 0.8557, 0.749], ["O", 0.8355, 0.2241, 0.9603], ["Lu", 0.1093, 0.6244, 0.7516], ["O", 0.0223, 0.7102, 0.897], ["O", 0.7149, 0.8405, 0.6577], ["O", 0.1527, 0.3289, 0.6617], ["Lu", 0.8582, 0.4783, 0.8167], ["O", 0.0688, 0.1904, 0.8325], ["O", 0.5189, 0.5235, 0.9583], ["O", 0.8513, 0.6596, 0.6601], ["O", 0.5989, 0.1138, 0.8697], ["O", 0.6418, 0.4605, 0.7204], ["O", 0.1629, 0.8403, 0.9573], ["O", 0.8766, 0.6223, 0.9614], ["Lu", 0.1457, 0.1586, 0.6866], ["O", 0.9168, 0.4814, 0.8619], ["Lu", 0.2906, 0.9225, 0.7972], ["O", 0.5183, 0.9989, 0.9586], ["Lu", 0.959, 0.064, 0.8698], ["O", 0.9619, 0.6654, 0.7273], ["O", 0.6269, 0.8197, 0.7694], ["Lu", 0.5723, 0.6929, 0.9253], ["O", 0.1347, 0.4715, 0.7283], ["O", 0.7549, 0.7011, 0.9092], ["O", 0.175, 0.3023, 0.7809], ["O", 0.7181, 0.3831, 0.9069], ["O", 0.465, 0.967, 0.6612], ["Lu", 0.8939, 0.8433, 0.6809], ["Lu", 0.5398, 0.2691, 0.7517], ["O", 0.7278, 0.6547, 0.7958], ["Lu", 0.806, 0.2698, 0.8777], ["O", 0.3345, 0.9683, 0.892], ["Lu", 0.6315, 0.792, 0.8144], ["O", 0.8277, 0.1786, 0.6606], ["O", 0.8106, 0.3154, 0.7131], ["O", 0.3604, 0.2887, 0.8328], ["O", 0.5024, 0.536, 0.6626], ["O", 0.3285, 0.6672, 0.9586], ["O", 0.0089, 0.0151, 0.6544], ["Lu", 0.7986, 0.5802, 0.8784], ["O", 0.9775, 0.1391, 0.714], ["Lu", 0.5661, 0.7488, 0.6907], ["Lu", 0.4912, 0.3546, 0.6848], ["O", 0.9243, 0.6927, 0.8398], ["O", 0.2523, 0.0704, 0.7719], ["O", 0.2874, 0.7009, 0.9014]]}, "definitions": "The barrier for holes is the channel's valence edge less the insulator's, and that for electrons is the insulator's conduction edge less the channel's. By our own rule, the glass's valence edge passes over one filled level for every 20 anions, which in oxides usually puts it 0.2 to 0.7 eV under the highest, and with nitrogen can put it further. Its conduction edge passes over up to as many empty levels that are spread over fewer than ten atoms.", "run_times": ["r²SCAN and HSE06 on the channel's crystal (4 atoms): 11 s on 16 vCPUs (Intel Xeon).", "melt, quench and vibrations of the glass with PET-MAD, 6 runs (102 atoms): 1,011 to 1,503 s each on 4 vCPUs (Intel Xeon).", "r²SCAN relaxation of the glass in the DFT code, 6 runs (102 atoms): 425 to 1,458 s each on 16 vCPUs (Intel Xeon).", "levels of the glass in the DFT code, once with HSE06 and twice with dielectric-dependent PBE0, 6 runs (102 atoms): 861 to 1,681 s each on 16 vCPUs (Intel Xeon).", "melt and quench of the insulator on the channel with PET-MAD, 10 runs (279 atoms): 492 to 1,626 s each on 16 vCPUs (AMD EPYC, Intel Xeon).", "r²SCAN relaxation of the stack in the DFT code, 10 runs (369 atoms): 461 to 1,441 s each on 16 vCPUs (AMD EPYC, Intel Xeon)."]}